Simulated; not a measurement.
{"formula": "Sr8PtSi2O14", "space_group": "C2", "property": "surface energy and band edges", "of": {"face": "(1 0 0)", "termination": "O, with O at 0.58 Å and Sr at 0.80 Å beneath it as cut"}, "method": {"name": "r²SCAN on a slab, with HSE06 for the band edges that are marked so", "program": "dft", "known_error": "In our tests on ten faces, ionisation energies were on average 0.4 eV off in HSE06 and 0.8 in r²SCAN, and up to 1.1 and 1.7 too low (MgO), and seven faces' affinities 0.3 and 0.4 eV off on average, and up to 0.9 and 1.2; the surface energy is untested."}, "notes": ["The band edges are the crystal's own, and leave out the face's states in the gap.", "The cut breaks 19.4 Sr–O (2.47 to 2.88 Å) bonds per nm², for the two new faces together.", "The slab is bare and stoichiometric. A learned potential (PET-OMat) chose its cut and starting positions, from which r²SCAN relaxed it, with its middle held. A reconstruction may have been missed.", "The values leave out spin–orbit coupling.", "The remaining notes are on the crystal's structure and ground state.", "In our tests on compounds of Rh, Ir, Pd, Pt or Au with oxygen or a halogen, the gap in r²SCAN was typically 30 to 50% narrower than HSE06's, which may itself be too wide."], "values": {"surface_energy_J_per_m2": 1.01, "ionisation_energy_eV": 4.22, "electron_affinity_eV": 1.5, "ionisation_energy_hse06_eV": 5.03, "electron_affinity_hse06_eV": 1.0, "gap_at_face_eV": 2.62, "empty_surface_states_below_conduction_bottom_eV": 0.11, "tensile_surface_stress_averaged_over_directions_N_per_m": 0.5, "outer_atoms_move_out_from_slab_middle_A": {"O": -0.34}}, "structure": {"cell": {"a": 18.93, "b": 5.729, "c": 7.183, "beta": 110.54}, "sites": [["Sr", "4c", 0.0225, 0, 0.8007], ["Sr", "4c", 0.0924, 0.4808, 0.4596], ["Sr", "4c", 0.167, 0.5014, 0.9956], ["Sr", "4c", 0.1852, 0.9958, 0.292], ["Pt", "2a", 0, 0.5003, 0], ["Si", "4c", 0.1712, 0.9787, 0.7063], ["O", "4c", 0.0383, 0.5033, 0.7598], ["O", "4c", 0.0802, 0.261, 0.1414], ["O", "4c", 0.0799, 0.7381, 0.1406], ["O", "4c", 0.0874, 0.0205, 0.541], ["O", "4c", 0.1737, 0.0283, 0.9315], ["O", "4c", 0.1974, 0.7086, 0.6965], ["O", "4c", 0.2302, 0.1551, 0.6565]], "relaxed_in": "r²SCAN", "starting_structure": "a calculated one from the Materials Project", "slab": {"atoms": 75, "thickness_A": 26.6, "surface_cell": {"a": 5.73, "b": 7.18, "gamma": 90.0}}}, "ground_state": {"method": "r²SCAN", "program": "dft", "energy_above_hull_meV_per_atom": 3, "magnetic_order": "none"}, "run_times": {"this_property": ["The learned potential PET-OMat, first guess at the structure, which DFT may not use (25 atoms): 15 s on 4 vCPUs (AMD EPYC).", "The learned potential PET-OMat, screening and relaxations of candidate slabs, 4 runs (at most 128 atoms): from 3.0 min (1 face) to 9.2 min (14 faces) on 16 vCPUs, summing to 21 min.", "r²SCAN relaxation in a fixed cell, 6 runs (9 k-points, cell with vacuum): from 46 s (50 atoms, 6 steps) to 84 s (75 atoms, 7 steps) on 16 vCPUs (AMD EPYC), summing to 6.5 min.", "r²SCAN single point, 9 runs: from 16 s (25 atoms, 4×4×4 k-mesh) to 71 s (75 atoms, 16 k-points, cell with vacuum) on 16 vCPUs (AMD EPYC), summing to 6.0 min.", "r²SCAN single point, 3 runs: from 36 s (25 atoms, 32 k-points) to 67 s (50 atoms, 6 k-points, cell with vacuum) on 4 vCPUs (AMD EPYC), summing to 2.5 min.", "r²SCAN single point with band energies, 3 runs (75 atoms, cell with vacuum): from 2.3 min (8 k-points, bands at 18 k-points) to 2.7 min (12 k-points, bands at 22 k-points) on 16 vCPUs (AMD EPYC), summing to 7.4 min.", "r²SCAN single point with band energies, 2 runs (25 atoms, bands at 1 k-point): 24 s (36 k-points) and 26 s (30 k-points) on 4 vCPUs (AMD EPYC).", "HSE06 single point with band energies (25 atoms, 36 k-points, bands at 3 k-points): 78 s on 16 vCPUs (AMD EPYC).", "HSE06 single point, 3 runs (50 atoms, cell with vacuum): from 13 min (6 k-points) to 36 min (9 k-points) on 16 vCPUs (AMD EPYC), summing to 79 min.", "Together these used 33 vCPU-hours.", "These runs were for 3 cuts of its faces together."]}}